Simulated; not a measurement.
{"formula": "Na3PS4", "space_group": "P-42_1c", "property": "relaxed structure and ground state", "method": {"name": "MS2", "program": "VASP 6.6.1", "in_general": "The crystal is relaxed with density functional theory in VASP, a plane-wave PAW code, using MS2, a meta-GGA functional, with spin. DFT starts from a learned potential's guess (PET-MAD or PET-OMat) where that lies near the starting structure, and from the starting structure too where the guess goes far. A few collinear magnetic orders are tried wherever a moment survives, and the relaxation keeps the starting symmetry unless such an order lowers it. All this is at 0 K, for perfectly ordered crystals, without zero-point energy, spin–orbit coupling, a Hubbard U or long-range dispersion forces. VASP gives the energies, forces and stresses, and our own optimiser moves the atoms and the cell, with the stress corrected for the finite cutoff. In our tests, runs on one structure settled in states up to 0.17 eV per atom apart, and volumes were up to 8% too small."}, "structure": {"cell": {"a": 6.918, "c": 7.063}, "sites": [["Na", "2a", 0, 0, 0], ["Na", "4d", 0, 0.5, 0.0835], ["P", "2b", 0, 0, 0.5], ["S", "8e", 0.152, 0.19, 0.3342]], "relaxed_in": "MS2", "starting_structure": "a measured one from the Crystallography Open Database", "before_relaxation": {"space_group": "P-42_1c", "cell": {"a": 6.959, "c": 7.083}, "sites": [["Na", "2a", 0, 0, 0], ["Na", "4d", 0, 0.5, 0.0719], ["P", "2b", 0, 0, 0.5], ["S", "8e", 0.1545, 0.1859, 0.3339]]}}, "values": {"volume_Å3_per_atom": 21.13, "density_g_per_cm3": 2.24, "formation_energy_eV_per_atom": -0.997, "band_gap_eV": 2.86, "least_direct_gap_eV": 2.86, "magnetic_order": "none"}, "measured": ["Measured at 300 K: a = 6.959 Å and c = 7.083 Å (Nishimura et al., Journal of Materials Chemistry A, 2017; COD 7229732). The relaxed volume is 1.4% smaller. In the measured cell, the relaxed fractional coordinates put every atom within 0.09 Å of its measured place."], "notes_on_the_results": {"notes": ["Relaxed Na₃PS₄: space group P-42_1c, 16 atoms in the primitive cell, 21.13 Å³ per atom, 2.24 g/cm³", "Neighbours: Na1 has 8 S (4 at 2.90 and 4 at 3.43 Å) [NaS₈ triangular dodecahedron]. Na2 has 6 S (2 at 2.80 and 4 at 2.97 Å). P has 4 S at 2.05 Å. S has 1 P at 2.05 Å and 5 Na (4 at 2.80 to 2.97 and 1 at 3.43 Å). The shortest Na–Na distance is 3.51 Å and Na–P 3.51 Å.", "Formation energy: −0.997 eV per atom, from bcc Na (space group Im-3m), black P (space group Cmce; measured enthalpies usually start from red P or else from white P, which lies higher) and orthorhombic S₈ (space group Fddd).", "Magnetism: no moments survive from a start with parallel spins.", "Band gap (MS2): 2.86 eV, direct, at Γ."]}, "run_times": {"this_calculation": ["VASP, MS2 single point, 2 runs (16 atoms): 3.0 min (3×3×3 k-mesh, spin-polarised, light settings) and 4.5 min (54 k-points) on 4 vCPUs (AMD EPYC).", "The learned potential PET-OMat, finite-difference Hessian to precondition DFT's relaxation (16 atoms): 10 s on 4 vCPUs (AMD EPYC).", "VASP, MS2 relaxation (16 atoms, 3×3×3 k-mesh, 3 steps): 3.0 min on 16 vCPUs (AMD EPYC).", "VASP, MS2 single point with band energies (16 atoms, 36 k-points, bands at 45 k-points): 3.9 min on 16 vCPUs (AMD EPYC).", "Together these used 2.4 vCPU-hours."]}}